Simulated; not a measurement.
{"formula": "Bi7Nb3O18", "space_group": "P1", "property": "point defect", "of": {"defect": "Ti on Nb's site", "site": ["Nb", "1a", 0.4283, 0.9552, 0.409]}, "method": {"name": "HSE06 supercell at one k-point, with the atoms held where r²SCAN left them after a search in PBEsol, and corrected for its size", "program": "VASP 6.6.1, with our DFT code for the band gap and the permittivities, and pydefect 0.10.1 for the correction", "known_error": "Only two deep acceptors' levels were checked, which were 0.06 and 0.13 eV deeper than measured."}, "notes": ["Where Ti has a partly filled d or f shell, its levels are less sure, since its structures and spins are r²SCAN's, and a hybrid too can misplace such a shell.", "This Ti has no valence electron left to give once the defect's charge is −1, so at +1 the further holes are on the host's atoms, some of which may have formed a new bond. Only the nearest neighbours are listed, so longer bonds may be left out.", "In such a compound of Bi and Nb, HSE06's gap may be too wide as well as too narrow, and the levels' depths err with it."], "caution": "Some of these results are doubtful; see the notes after them.", "values": {"host_band_gap_eV": 3.25, "stable_charges": null, "transition_levels": [{"charges": "+1/-1", "above_valence_band_eV": null, "below_conduction_band_eV": null}]}, "structure": {"cell": {"a": 6.668, "b": 7.623, "c": 16.656, "alpha": 103.24, "beta": 94.14, "gamma": 89.88}, "sites": [["Bi", "1a", 0, 0, 0], ["Bi", "1a", 0.0015, 0.4763, 0.9748], ["Bi", "1a", 0.1232, 0.5371, 0.6171], ["Bi", "1a", 0.1406, 0.034, 0.585], ["Bi", "1a", 0.2925, 0.9032, 0.7952], ["Bi", "1a", 0.3558, 0.3866, 0.7932], ["Bi", "1a", 0.4653, 0.7543, 0.0148], ["Bi", "1a", 0.4717, 0.2506, 0.0156], ["Bi", "1a", 0.6207, 0.8027, 0.6151], ["Bi", "1a", 0.6341, 0.2884, 0.5858], ["Bi", "1a", 0.6558, 0.0942, 0.1995], ["Bi", "1a", 0.7116, 0.5876, 0.1878], ["Bi", "1a", 0.9094, 0.7052, 0.4107], ["Bi", "1a", 0.9807, 0.2176, 0.4032], ["Nb", "1a", 0.1827, 0.8373, 0.1869], ["Nb", "1a", 0.1871, 0.3336, 0.1899], ["Nb", "1a", 0.4289, 0.4612, 0.4153], ["Nb", "1a", 0.4283, 0.9552, 0.409], ["Nb", "1a", 0.828, 0.6408, 0.7931], ["Nb", "1a", 0.832, 0.1337, 0.7889], ["O", "1a", 0.1171, 0.5028, 0.4337], ["O", "1a", 0.1224, 0.9274, 0.4429], ["O", "1a", 0.1278, 0.5774, 0.7581], ["O", "1a", 0.1327, 0.1736, 0.7752], ["O", "1a", 0.1322, 0.5953, 0.1989], ["O", "1a", 0.1592, 0.312, 0.0578], ["O", "1a", 0.1628, 0.7367, 0.0595], ["O", "1a", 0.2405, 0.0745, 0.1568], ["O", "1a", 0.2865, 0.8257, 0.6622], ["O", "1a", 0.3016, 0.9282, 0.2965], ["O", "1a", 0.3054, 0.9779, 0.9635], ["O", "1a", 0.3088, 0.3613, 0.2959], ["O", "1a", 0.3125, 0.4678, 0.9316], ["O", "1a", 0.3326, 0.3179, 0.644], ["O", "1a", 0.3511, 0.217, 0.4355], ["O", "1a", 0.4593, 0.9723, 0.5348], ["O", "1a", 0.4656, 0.6941, 0.39], ["O", "1a", 0.4696, 0.562, 0.5333], ["O", "1a", 0.4891, 0.3628, 0.1545], ["O", "1a", 0.4911, 0.7858, 0.1557], ["O", "1a", 0.5519, 0.0939, 0.8005], ["O", "1a", 0.5569, 0.6995, 0.7945], ["O", "1a", 0.6403, 0.0342, 0.0708], ["O", "1a", 0.6926, 1.0045, 0.3986], ["O", "1a", 0.6964, 0.3936, 0.3994], ["O", "1a", 0.7347, 0.5231, 0.0625], ["O", "1a", 0.7759, 0.1363, 0.6702], ["O", "1a", 0.7879, 0.5348, 0.6638], ["O", "1a", 0.8018, 0.4079, 0.8187], ["O", "1a", 0.8816, 0.7772, 0.5374], ["O", "1a", 0.8963, 0.8797, 0.7609], ["O", "1a", 0.9068, 0.1592, 0.9102], ["O", "1a", 0.9094, 0.8968, 0.1963], ["O", "1a", 0.9101, 0.2941, 0.2004], ["O", "1a", 0.9254, 0.7499, 0.9043], ["O", "1a", 0.9693, 0.2602, 0.5312]], "relaxed_in": "r²SCAN", "starting_structure": "a guess, made by putting other elements into another crystal's structure, and relaxing or resizing it with learned potentials"}, "ground_state": {"method": "r²SCAN", "program": "our DFT code", "energy_above_hull_meV_per_atom": 1, "magnetic_order": "none"}, "notes_on_the_results": {"notes": ["Charges from +1 to −1 were calculated, in a supercell of 112 atoms whose images lie 10.1 Å apart. There, at one mean-value k-point, away from Γ, VASP relaxed nine defect structures with PBEsol, and then, with r²SCAN, the best at each charge that the defect held. A relaxation stops, often at its first step in the second functional, once it is predicted to gain under 4 meV more in the first or 8 meV in the second, and that gain is counted. One that runs out of steps may have up to 50 meV left. The size correction (after Kumagai and Oba) uses a static permittivity of 44 to 188 by axis. Of three sites it is on the one that is lowest at a charge of −1, by 0.04 and 0.11 eV in PBEsol. Its other charges were started only there, and on another site its levels may differ. Of the six sites that Nb has, only three were calculated.", "VASP then ran HSE06 on two of the defect's structures and on the perfect cell, with the atoms held. Those are the states that were stable in r²SCAN or might become so, and the hybrid hasn't tested any other charge. The valence-band top is the perfect cell's highest level, moved by r²SCAN's step from its k-point to the true top, and the gap of 3.3 eV is HSE06's by our DFT code. These values leave out spin–orbit coupling, which hardly changes the ground state's gap.", "The study in r²SCAN has these doubts. At a charge of +1, but for the move of the valence-band top to HSE06's, holes are bound hardly more deeply than in the perfect crystal, if at all, and may lie on the host. So that charge isn't counted. Whether a charge more positive than 0 is stable isn't known, since that turns on an energy that this method can't give. The hybrid ran only on its structures, so a level beside a charge of +1 isn't settled here either.", "As the Fermi level rises through the gap, the defect's charge seems to go from +1 to −1. (+1/−1) isn't settled: at a charge of 0, the search for a trapped hole found only one that has at most a quarter of its orbital on any one atom, and whose depth this method can't give. Such a carrier can still be a small polaron that one atom shares with its neighbours. By r²SCAN or r²SCAN+rVV10, with the self-interaction taken out, most that we examined had over two thirds of their orbital on seven atoms. Whatever that state's energy, the charges +1 and −1 cross 0.78 eV above the valence-band top and 2.47 eV below the conduction-band bottom, so the acceptor level is at least that deep. The charge of +1 may not be stable at all, since the state at a charge of 0 may lie lower.", "Counting from the valence-band top, the study from r²SCAN's energies, in the same gap, has (+1/−1) unsettled at 0.85 eV. Not all of that study's levels are settled.", "At a charge of −1, it has 6 O at 1.80 to 2.19 Å, where Nb had 6 O at 1.83 to 2.18 Å. At a charge of +1, it has 6 O at 1.82 to 2.20 Å, where Nb had 6 O at 1.83 to 2.18 Å.", "The remaining notes are on the crystal's structure and ground state.", "Without spin–orbit coupling, a wide gap in r²SCAN of an oxide of Bi is typically within about 10% of the measured edge of absorption."]}, "run_times": {"this_property": ["Our DFT code, r²SCAN single point (56 atoms, 12 k-points): 19 s on 16 vCPUs (AMD EPYC).", "Our DFT code, HSE06 single point with band energies (56 atoms, 12 k-points, bands at 2 k-points): 11 min on 32 vCPUs (AMD EPYC).", "Our DFT code, r²SCAN single point with band energies (56 atoms, 32 k-points, bands at 4 k-points): 67 s on 16 vCPUs (Intel Xeon).", "Our DFT code, r²SCAN DFPT Γ-point phonons, permittivity and Born charges with their ground state (56 atoms, 24 k-points, further k-points of its own for the field's response): 92 min on 16 vCPUs (AMD EPYC).", "pydefect, finite-size charge corrections, 17 runs: 2 to 5 s each on 4 vCPUs, summing to 51 s.", "Its runs, timed or not, include those on the perfect crystal, and the semilocal search for the defect's structures."]}}